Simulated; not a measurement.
{"formula": "Sc4S3", "space_group": "Cmmm", "property": "orbital make-up of the electronic states", "method": {"name": "r²SCAN, with Löwdin's projections of the states", "program": "our DFT code", "known_error": "In our tests on 61 crystals, our DFT code and VASP agreed within 0.05 eV on a centre and 1 point on a share nine times in ten, but another choice of orbitals often changes a share by 10 to 60% of itself, and typically moves a centre by 0.1 eV, or by 0.3 for an early metal's d and 0.7 for a metal's p."}, "notes": ["Our DFT code projects the states on free atoms' orbitals, made orthogonal by Löwdin's method, and our own script averages over energy, so counts and shares are approximate.", "A shell's centre is the mean energy of the middle 80% of its filled states, over all its element's atoms, and its marks are the means around their 10% and 90% points. Its count includes its share of the bonds, so a formally empty shell has one too.", "Energies are from the Fermi level, and states are counted down to −17 eV. A shell may have gaps between its marks, so its centre is a mean and needn't be a level. Weight in a distant band can pull a mark far out, and the centre too.", "Densities of states are of both spins, and are converged to about 5%, except beside narrow peaks and in dips. Those at the Fermi level are averaged over about 0.1 eV, so beside a steep edge they take in its tail.", "The rest of the states lies in shells that aren't named, such as most elements' outer s, or in no orbital, as between the atoms. Most metals' empty p shells aren't projected on, so their neighbours' counts and shares take in part of that weight.", "The d shell of Sc is wide enough to take in part of the neighbours' states, so its weight in the filled states and at the Fermi level can be too high."], "values": {"filled_shells": {"Sc 3d": {"electrons_per_atom": 2.0, "centre_eV": -2.82, "lower_mark_eV": null, "upper_mark_eV": -0.3}, "S 3p": {"electrons_per_atom": 4.7, "centre_eV": -5.63, "lower_mark_eV": -6.9, "upper_mark_eV": -4.6}}, "states_at_the_fermi_level_per_eV_per_atom": 0.47, "mean_states_per_eV_per_atom_in_ranges_from_the_fermi_level": {"−1.5 to 0 eV": 0.49, "−0.3 to 0 eV": 0.48, "0 to 0.3 eV": 0.53, "0 to 1.5 eV": 0.81}, "shares_at_the_fermi_level_percent": {"Sc 3d": 87, "S 3p": 4, "the rest": 9}, "states_at_the_fermi_level_per_eV_per_atom_of_its_element": {"Sc 3d": 0.72, "S 3p": 0.041}}, "structure": {"cell": {"a": 7.232, "b": 10.189, "c": 3.638}, "sites": [["Sc", "4g", 0.2498, 0, 0], ["Sc", "4j", 0, 0.2501, 0.5], ["S", "2c", 0.5, 0, 0.5], ["S", "4e", 0.25, 0.25, 0]], "relaxed_in": "r²SCAN", "starting_structure": "a calculated one from the Alexandria database"}, "ground_state": {"method": "r²SCAN", "program": "our DFT code", "energy_above_hull_meV_per_atom": 10, "magnetic_order": "none"}, "notes_on_the_results": {"notes": ["Part of Sc 3d lies far down, among the s bands, which pull its lower mark down to −8.8 eV, so that isn't given as a value.", "Within 1.5 eV of the Fermi level the density of states, per eV and atom and averaged over about 0.1 eV, is highest (1.23) at the upper end of that range. Within 1.5 eV of the Fermi level it is lowest (0.39) at −0.40 eV."]}, "run_times": {"this_property": ["Our DFT code, r²SCAN single point with density of states (7 atoms, 360 k-points, 2,178-point k-mesh for the density of states): 13 s on 16 vCPUs (AMD EPYC)."]}}